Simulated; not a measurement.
{"formula": "C11H16O2S5", "space_group": "P2_1", "property": "orbital make-up of the electronic states", "method": {"name": "r²SCAN+rVV10, with Löwdin's projections of the states", "program": "our DFT code", "known_error": "In our tests on 61 crystals, our DFT code and VASP agreed within 0.05 eV on a centre and 1 point on a share nine times in ten, but another choice of orbitals often changes a share by 10 to 60% of itself, and typically moves a centre by 0.1 eV, or by 0.3 for an early metal's d and 0.7 for a metal's p."}, "notes": ["Our DFT code projects the states on free atoms' orbitals, made orthogonal by Löwdin's method, and our own script averages over energy, so counts and shares are approximate.", "A shell's centre is the mean energy of the middle 80% of its filled states, over all its element's atoms, and its marks are the means around their 10% and 90% points. Its count includes its share of the bonds, so a formally empty shell has one too.", "What a shell has below the lowest energy that is counted, as in the 2s bands of N, O and F, is left out, so its count can be short.", "Energies are from the valence-band top, and states are counted down to −12 eV. A shell may have gaps between its marks, so its centre is a mean and needn't be a level. Weight in a distant band can pull a mark far out, and the centre too.", "The shares of the highest filled and the lowest empty state are means over any states that are degenerate with them. Those within 0.3 eV can differ, since a flatter band nearby can outweigh that state.", "The rest of the states lies in shells that aren't named, such as most elements' outer s, or in no orbital, as between the atoms.", "The remaining notes are on the crystal's structure and ground state.", "In a crystal of molecules, the gap in r²SCAN+rVV10 was typically 35 to 45% narrower than by G₀W₀ in our tests."], "structure": {"cell": {"a": 8.878, "b": 8.186, "c": 10.011, "beta": 96.89}, "sites": [["C", "2a", 0.0707, 0, 0.3465], ["C", "2a", 0.0897, 0.1257, 0.854], ["C", "2a", 0.1331, 0.7349, 0.071], ["C", "2a", 0.1864, 0.6921, 0.6098], ["C", "2a", 0.1893, 0.2808, 0.1781], ["C", "2a", 0.192, 0.1191, 0.3938], ["C", "2a", 0.2106, 0.2504, 0.9035], ["C", "2a", 0.2453, 0.2397, 0.3198], ["C", "2a", 0.2512, 0.6998, 0.9791], ["C", "2a", 0.2782, 0.6913, 0.7471], ["C", "2a", 0.4141, 0.2523, 0.5527], ["H", "2a", 0.0376, 0.1597, 0.7525], ["H", "2a", 0.0322, 0.0179, 0.2401], ["H", "2a", 0.0764, 0.2304, 0.1515], ["H", "2a", 0.079, 0.853, 0.0443], ["H", "2a", 0.1018, 0.7902, 0.6038], ["H", "2a", 0.115, 0.8757, 0.3598], ["H", "2a", 0.141, 0.005, 0.8473], ["H", "2a", 0.1633, 0.373, 0.9108], ["H", "2a", 0.1884, 0.7421, 0.175], ["H", "2a", 0.1826, 0.4128, 0.1636], ["H", "2a", 0.262, 0.7145, 0.533], ["H", "2a", 0.2946, 0.2574, 0.832], ["H", "2a", 0.3115, 0.5849, 1.0062], ["H", "2a", 0.3352, 0.7989, 0.9885], ["H", "2a", 0.3541, 0.5848, 0.759], ["H", "2a", 0.3493, 0.8017, 0.7587], ["O", "2a", 0.0244, 0.6066, 0.059], ["O", "2a", 0.1765, 0.6911, 0.8457], ["S", "2a", 0.0923, 0.5017, 0.5585], ["S", "2a", 0.2819, 0.099, 0.5566], ["S", "2a", 0.3171, 0.1977, 0.0641], ["S", "2a", 0.3954, 0.3526, 0.3997], ["S", "2a", 0.459, 0.7992, 0.318]], "relaxed_in": "r²SCAN+rVV10", "starting_structure": "a measured one from the Crystallography Open Database"}, "values": {"filled_shells": {"C 2p": {"electrons_per_atom": 2.8, "centre_eV": -5.6, "lower_mark_eV": -9.0, "upper_mark_eV": -2.5}, "H 1s": {"electrons_per_atom": 0.7, "centre_eV": -5.61, "lower_mark_eV": -9.9, "upper_mark_eV": -2.0}, "O 2p": {"electrons_per_atom": 4.4, "centre_eV": -4.01, "lower_mark_eV": -8.5, "upper_mark_eV": -1.2}, "S 3p": {"electrons_per_atom": 3.9, "centre_eV": -2.79, "lower_mark_eV": -7.0, "upper_mark_eV": -0.2}}, "shares_within_0.3_eV_of_the_valence_band_top_percent": {"S 3p": 76, "C 2p": 13, "H 1s": 5, "O 2p": 4, "the rest": 2}, "shares_within_0.3_eV_of_the_conduction_band_bottom_percent": {"S 3p": 48, "C 2p": 42, "H 1s": 1, "the rest": 8}, "shares_of_the_highest_filled_state_percent": {"S 3p": 75, "C 2p": 9, "O 2p": 9, "H 1s": 6, "the rest": 2}, "shares_of_the_lowest_empty_state_percent": {"S 3p": 48, "C 2p": 43, "H 1s": 1, "the rest": 8}}, "ground_state": {"method": "r²SCAN+rVV10", "program": "our DFT code", "energy_above_hull_meV_per_atom": 176, "magnetic_order": "none"}, "notes_on_the_results": {"notes": ["The remaining notes are on the crystal's structure and ground state.", "Its volume ends 6% smaller than in the measured structure from which it began. The calculation leaves out thermal and zero-point expansion."]}, "run_times": {"this_property": ["Our DFT code, r²SCAN+rVV10 single point with density of states (68 atoms, 3×3×3 k-mesh, 294-point k-mesh for the density of states): 6.4 min on 16 vCPUs (Intel Xeon)."]}}